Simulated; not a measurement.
{"formula": "MnCrSnO6", "space_group": "P4_2nm", "property": "band gap", "method": {"name": "HSE06, without phonons or spin–orbit coupling, but for the values that name the coupling", "program": "dft", "known_error": "In our tests on 44 magnetic insulators of 3d metals, HSE06 missed the measured gap, mostly an edge of absorption, by 0.7 eV on average, and was usually too wide."}, "notes": ["Whether the gap is direct is judged in the zone of the magnetic cell, which is twice as large as the crystal's primitive cell and folds its bands.", "That is with the moments along c, and is only an estimate, since a magnet's band edges may be other states in the two methods.", "The remaining notes are on the crystal's structure and ground state.", "r²SCAN+U can choose the wrong magnetic order, or give one to a crystal that really has none."], "structure": {"cell": {"a": 4.521, "c": 9.03}, "sites": [["Mn", "2a", 0, 0, 0], ["Cr", "2a", 0, 0, 0.3326], ["Sn", "2a", 0, 0, 0.6639], ["O", "4c", 0.1832, 0.1832, 0.1637], ["O", "4c", 0.2037, 0.2037, 0.49], ["O", "4c", 0.2033, 0.2033, 0.8399]], "relaxed_in": "r²SCAN+U (U = 1.7 eV on Mn and 1 eV on Cr)", "starting_structure": "a calculated one from the Alexandria database"}, "values": {"band_gap_eV": 2.21, "gap_type": "indirect", "least_direct_gap_eV": 2.3, "band_gap_with_spin_orbit_eV": 2.21, "sizes_of_the_largest_moments_within_atomic_spheres_μB": {"Mn": 2.63, "Cr": 1.73}}, "ground_state": {"method": "r²SCAN+U", "program": "dft", "energy_above_hull_meV_per_atom": 67, "band_gap_eV": 0.89, "band_gap_with_spin_orbit_eV": 0.89, "magnetic_order": "antiferromagnetic"}, "notes_on_the_results": {"notes": ["Spin–orbit coupling doesn't change the gap in r²SCAN+U on this structure, and so is taken not to change HSE06's."]}, "run_times": {"this_property": ["HSE06 single point with band energies (36 atoms, 32 k-points, bands at 4 k-points, spin-polarised): 1.9 min on 32 vCPUs (AMD EPYC)."]}}